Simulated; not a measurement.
{"step": "Hf–O + H₂ → Hf–H + H–O", "site": "one of the stack's own Hf–O bonds", "place": "1.7 Å into the amorphous HfO₂ from interface 2, amorphous InGaZn₄O₇ over amorphous HfO₂", "stack": "amorphous HfO₂ on amorphous InGaZn₄O₇", "series": ["the reactions of one bond (at Hf179–O108, one of the stack's own Hf–O bonds) in a stack of amorphous HfO₂ on amorphous InGaZn₄O₇, by the reagent", "the step X–Y + H₂ → X–H + H–Y (X and Y are the bond's own atoms), at the bonds of one interface in a stack of amorphous HfO₂ on amorphous InGaZn₄O₇, at interface 2, amorphous InGaZn₄O₇ over amorphous HfO₂"], "model": "The clean cell has 263 atoms and is 11.0 × 11.0 Å in the plane. It repeats 14 Å of amorphous InGaZn₄O₇ and 12 Å of amorphous HfO₂, with no vacuum. The periodic stack has 14 Å of amorphous InGaZn₄O₇ and 12 Å of amorphous HfO₂, with two abrupt interfaces and no hydrogen. Both glasses were melted and quenched together, with walls to keep their cations from mixing, on the learned potential NEP89, and then annealed on the learned potential PET-MAD, while a restraint kept the layers from polarising along the normal. This one was chosen from 10 that r²SCAN relaxed, by their energies, gaps, built-in fields and odd coordinations. r²SCAN aged it by keeping whichever of 560 local disturbances lowered it, and relaxed its atoms and its period at a fixed area. It is one model of many possible local structures.", "method": "Plane-wave PAW DFT in our DFT code, with waves that fade out about a cutoff of 510 eV and end at 561, the one k-point (¼, ¼, ¼) and 0.01 eV of Gaussian smearing. A model of springs sketched routes for this step, with its possible partners and the sides from which they meet. PET-MAD and another learned potential followed those, and proposed 2 routes. The meta-GGA r²SCAN took a single point at each one's top, and relaxed the ends of each, with all atoms free in a fixed lattice. It ran a climbing-image nudged elastic band of five inner images on 1 of them. The screened hybrid HSE06 then relaxed that route's ends and band again. The values in the double range-separated hybrid HISS are single points on HSE06's structures. The values in r²SCAN+rVV10 and the GGA RPBE are single points on r²SCAN's structures. The periodic images of each stage's fitted dipole are removed by this study's own model of layered dielectrics. Every functional's start, top and end were solved with a search for lower electronic states. This is one step at one site of one model, and another mechanism can be lower. The energies have no vibrations, tunnelling or temperature.", "known_errors": "Against 10 measured activation energies of H₂'s reaction with dangling bonds and of the H's loss, with zero-point terms, HSE06 was 0.35 eV off on average (16% of their size). That missed our marks, but beat predicting no change between like cases. The others' mean misses were: HISS 0.36 eV (17%), r²SCAN 0.39 eV (18%). At the Si and Ge of a channel, its barriers counted from H₂ in the gas were on average 0.33 eV too low (21%), and its energies to free an H atom 0.48 eV too high (18%). Some of the measured barriers count from H₂ dissolved in the oxide, which could move that first error by 0.1 eV (6%) either way. Those are all in Si, SiGe, SiC or SiO₂, and no other material's, passivant's or step's energy was checked. In 162 cases drawn at random, a wider search from another seed found a top over 0.1 eV lower in r²SCAN for 11, by up to 1.05 eV (65% of its barrier). In 124 cases, VASP's r²SCAN barrier on the same structures differed by 0.01 eV on average (0.9%).", "notes": ["The two paths differ in whether O82–Hf152 changes, so some of the functionals' spread may come from that."], "conventions": "The reaction energy is the end's less the start's. Each is this route's own local minimum, with the reactants or the products side by side, and their lowest form can lie well under it. Atoms keep their numbers in the clean stack, but for added ones and the site's own H, which follow those, and z runs across the layers. Each near atom is given in one periodic image, so a bond may cross the cell's edge. An IAO charge is an atom's charge in our DFT code's intrinsic atomic orbitals.", "bonds_in_HSE06": {"broken": ["O108–Hf152", "Hf147–O229", "Hf147–H265", "Hf171–O227", "H264–H265"], "formed": ["O82–Hf152", "O94–Hf178", "O108–H265", "Hf146–O237", "Hf147–H264"]}, "barrier_eV": {"HSE06": 0.35, "HISS": 0.41, "r²SCAN": 0.3, "r²SCAN+rVV10": 0.31, "RPBE": 0.3}, "reverse_barrier_eV": {"HSE06": 0.63, "HISS": 0.71, "r²SCAN": 0.57, "r²SCAN+rVV10": 0.57, "RPBE": 0.56}, "reaction_energy_eV": {"HSE06": -0.28, "HISS": -0.3, "r²SCAN": -0.27, "r²SCAN+rVV10": -0.26, "RPBE": -0.27}, "eV over the neutral site alone and H₂ in the gas": {"start": {"HSE06": 2.05, "HISS": 2.03, "r²SCAN": 1.99, "r²SCAN+rVV10": 1.88, "RPBE": 2.53}, "top": {"HSE06": 2.4, "HISS": 2.44, "r²SCAN": 2.29, "r²SCAN+rVV10": 2.19, "RPBE": 2.82}, "end": {"HSE06": 1.77, "HISS": 1.74, "r²SCAN": 1.72, "r²SCAN+rVV10": 1.62, "RPBE": 2.26}}, "agreement_of_the_functionals": {"spread_of_the_barrier": "0.11 eV, or 31% of HSE06's barrier", "all_give_the_reaction_energy_one_sign": true}, "paths": {"HSE06": {"distance_along_it_angstrom": [0.0, 0.29, 0.83, 1.29, 1.71, 2.32, 2.93], "uncorrected_energy_eV": [0.0, 0.01, 0.05, 0.23, 0.35, -0.12, -0.28], "lengths_angstrom": {"O82–Hf152": [3.18, 3.08, 2.87, 2.81, 2.79, 2.79, 2.81], "O94–Hf178": [3.04, 2.98, 2.88, 2.85, 2.83, 2.8, 2.73], "O108–Hf152": [2.68, 2.78, 2.98, 3.1, 3.23, 3.35, 3.4], "O108–Hf179": [2.27, 2.28, 2.29, 2.38, 2.46, 2.52, 2.49], "O108–H265": [2.16, 2.15, 2.1, 1.75, 1.39, 0.98, 0.97], "Hf146–O237": [2.86, 2.77, 2.53, 2.44, 2.39, 2.35, 2.27], "Hf147–O229": [2.45, 2.54, 2.78, 2.87, 2.9, 2.94, 3.05], "Hf147–H264": [2.24, 2.22, 2.19, 2.11, 2.03, 1.88, 1.84], "Hf147–H265": [2.14, 2.12, 2.1, 2.41, 2.69, 3.04, 3.36], "Hf171–O227": [2.71, 2.77, 2.89, 2.93, 2.96, 3.01, 3.04], "Hf179–H264": [2.2, 2.19, 2.18, 2.14, 2.08, 1.93, 1.86], "H264–H265": [0.77, 0.77, 0.77, 0.77, 0.85, 1.44, 1.93]}}, "r²SCAN": {"distance_along_it_angstrom": [0.0, 0.62, 1.06, 1.64, 2.07, 2.5, 2.97], "uncorrected_energy_eV": [0.0, 0.03, 0.12, 0.3, 0.02, -0.18, -0.27], "lengths_angstrom": {"O94–Hf178": [3.02, 2.89, 2.83, 2.81, 2.79, 2.76, 2.69], "O108–Hf152": [2.69, 2.92, 3.06, 3.23, 3.34, 3.36, 3.41], "O108–Hf179": [2.27, 2.29, 2.35, 2.45, 2.5, 2.49, 2.5], "O108–H265": [2.16, 2.11, 1.91, 1.41, 1.02, 0.97, 0.97], "Hf146–O237": [2.86, 2.62, 2.46, 2.4, 2.37, 2.32, 2.27], "Hf147–O229": [2.46, 2.71, 2.85, 2.9, 2.91, 2.97, 3.08], "Hf147–H264": [2.24, 2.2, 2.14, 2.03, 1.91, 1.86, 1.83], "Hf147–H265": [2.14, 2.1, 2.26, 2.67, 2.93, 3.13, 3.35], "Hf171–O227": [2.72, 2.86, 2.93, 2.96, 3.0, 3.02, 3.05], "Hf179–H264": [2.2, 2.18, 2.15, 2.08, 1.98, 1.9, 1.85], "H264–H265": [0.76, 0.77, 0.76, 0.84, 1.24, 1.61, 1.96]}}}, "hydrogen's_vibrations_in_r²SCAN": {"moving_atoms_with_all_others_held": ["H264", "H265"], "harmonic_modes_per_cm": {"start": [577, 705, 888, 990, 1151, 3967], "top": [167, 744, 1028, 1122, 1503, 2782], "end": [691, 736, 896, 1197, 2097, 3567], "H₂ in the gas": [4437]}, "note": "The top's unstable mode needs atoms that are held here, so it isn't among these, and the top's zero-point term keeps a mode too many.", "zero_point_energy_to_add_eV": {"barrier": {"H": -0.058, "D": -0.041}, "top_over_H₂_in_the_gas": {"H": 0.18, "D": 0.13}, "reverse_barrier": {"H": -0.114, "D": -0.081}, "reaction_energy": {"H": 0.056, "D": 0.04}}}, "rates": {"about": "Estimates as (kT/h) exp(−barrier/kT), with any zero-point term above, and with no entropy or tunnelling. They are for atoms that already lie as at that end, so the supply of a reactant isn't in them. A barrier under 0.15 eV has none, nor has a path with no top between its ends, or an end that is held or that lies over a dip. The isotope ratio is from the harmonic partition functions of the modes above. An error of 0.1 eV is a factor of 18 at 125 °C, and of 6 at 400 °C.", "forward at 125 °C": {"log10_per_second": {"HSE06": 9.2, "HISS": 8.5, "r²SCAN": 9.9, "r²SCAN+rVV10": 9.7, "RPBE": 9.9}, "spread_in_decades": 1.4, "rate_over_that_with_D_for_every_moving_H": 1.5}, "forward at 400 °C": {"log10_per_second": {"HSE06": 11.0, "HISS": 10.5, "r²SCAN": 11.3, "r²SCAN+rVV10": 11.3, "RPBE": 11.3}, "spread_in_decades": 0.8, "rate_over_that_with_D_for_every_moving_H": 1.3}, "reverse at 125 °C": {"log10_per_second": {"HSE06": 6.4, "HISS": 5.4, "r²SCAN": 7.1, "r²SCAN+rVV10": 7.1, "RPBE": 7.3}, "spread_in_decades": 1.9, "rate_over_that_with_D_for_every_moving_H": 2.2}, "reverse at 400 °C": {"log10_per_second": {"HSE06": 9.3, "HISS": 8.7, "r²SCAN": 9.7, "r²SCAN+rVV10": 9.7, "RPBE": 9.8}, "spread_in_decades": 1.1, "rate_over_that_with_D_for_every_moving_H": 1.5}}, "electrons_in_HSE06": {"gap of amorphous InGaZn₄O₇, eV": 2.47, "start": {"iao_charges": {"H264": 0.08, "H265": 0.04, "O108": -0.82, "Hf179": 1.49}}, "top": {"iao_charges": {"H264": -0.15, "H265": 0.25, "O108": -0.8, "Hf179": 1.47}}, "end": {"iao_charges": {"H264": -0.25, "H265": 0.4, "O108": -0.76, "Hf179": 1.43}, "localised orbitals over the valence edge of amorphous InGaZn₄O₇": [{"eV": 0.73, "spin": "both", "filling": 1.0, "largest_shares": {"H264": 0.26, "O242": 0.2, "O198": 0.12, "O224": 0.05}}]}}, "ends_in_HSE06": {"start": [{"atom": "H264", "bonds_angstrom": {"H265": 0.765, "Hf179": 2.203}, "bond_angles_degrees": [87.9]}, {"atom": "H265", "bonds_angstrom": {"H264": 0.765, "Hf147": 2.144}, "bond_angles_degrees": [87.4]}, {"atom": "O108", "bonds_angstrom": {"Hf183": 2.041, "Hf146": 2.114, "Hf179": 2.275, "Hf152": 2.68}, "bond_angles_degrees": [77.2, 89.5, 91.3, 106.4, 121.8, 129.9]}, {"atom": "Hf179", "bonds_angstrom": {"O242": 1.995, "O209": 2.033, "O253": 2.041, "O229": 2.066, "O237": 2.198, "H264": 2.203, "O108": 2.275}}], "end": [{"atom": "H264", "bonds_angstrom": {"Hf147": 1.841, "Hf179": 1.862}, "bond_angles_degrees": [138.8]}, {"atom": "H265", "bonds_angstrom": {"O108": 0.965}}, {"atom": "O108", "bonds_angstrom": {"H265": 0.965, "Hf183": 2.117, "Hf146": 2.309, "Hf179": 2.492}, "bond_angles_degrees": [98.0, 101.4, 106.0, 110.1, 119.3, 121.4]}, {"atom": "Hf179", "bonds_angstrom": {"H264": 1.862, "O242": 1.986, "O209": 2.06, "O229": 2.086, "O253": 2.09, "O237": 2.215, "O108": 2.492}}]}, "near_atoms_in_HSE06_angstrom": {"start": {"H265": [0.09, 0.52, -0.4], "H264": [0.27, 0.61, 0.34], "O108": [-0.05, -1.63, -0.38], "Hf179": [2.0, -0.71, -0.02], "O255": [-1.34, 2.06, 0.09], "O224": [-0.03, 1.19, -2.17], "O242": [1.39, 0.18, 1.67], "Hf147": [0.7, 2.56, -0.67], "Hf146": [-1.07, -1.39, -2.22], "O237": [1.79, -1.41, -2.09], "O211": [-2.58, -0.28, -1.44], "O229": [2.41, 0.9, -1.24], "Zn45": [0.47, -0.75, 3.06], "O257": [-1.1, -1.77, 2.46], "Hf183": [-1.0, -3.14, 0.61], "O202": [2.37, 2.61, 0.66], "Hf151": [-3.1, 1.38, -0.38], "O253": [2.31, -2.71, 0.24], "In17": [1.64, 2.11, 2.52], "Hf178": [1.68, 0.56, -3.2], "O133": [-2.09, -2.92, -1.23], "O263": [-3.58, 0.24, 1.3], "O209": [3.86, -0.19, 0.59], "Hf152": [1.61, -3.38, -1.56], "O94": [1.99, 3.33, -1.99], "O186": [0.06, -4.43, -0.63], "O212": [0.04, -3.14, -2.99], "Hf171": [3.26, 4.74, -1.87], "O82": [2.91, -3.53, -4.46], "O227": [-5.25, -5.28, -2.32]}, "top, those over 0.1 Å from the start": {"H265": [0.0, 0.0, 0.0], "H264": [0.5, 0.67, 0.13], "O108": [-0.29, -1.35, -0.15], "O242": [1.62, 0.01, 1.83], "Hf147": [0.57, 2.55, -0.63], "O237": [1.4, -1.39, -1.99], "O229": [2.67, 0.7, -1.37], "O202": [2.27, 2.44, 0.58], "Hf152": [1.68, -3.41, -1.68], "O94": [1.97, 3.15, -2.0], "O186": [0.13, -4.3, -0.65], "Hf171": [3.16, 4.62, -1.86], "O82": [2.79, -3.55, -4.23], "O227": [-5.13, -5.27, -2.34]}, "end, those over 0.1 Å from the start": {"H265": [-0.72, -0.45, 0.42], "H264": [0.72, 0.69, -0.16], "O108": [-0.37, -1.25, 0.0], "Hf179": [2.04, -0.62, 0.03], "O255": [-1.31, 1.91, 0.17], "O242": [1.53, 0.03, 1.83], "Hf147": [0.59, 2.47, -0.6], "Hf146": [-0.98, -1.32, -2.23], "O237": [1.26, -1.39, -1.9], "O229": [2.84, 0.6, -1.47], "Zn45": [0.48, -0.83, 3.16], "O257": [-1.12, -1.81, 2.56], "O202": [2.35, 2.43, 0.57], "O253": [2.27, -2.69, 0.16], "In17": [1.66, 2.02, 2.49], "O133": [-1.98, -2.9, -1.22], "O209": [3.93, -0.14, 0.7], "Hf152": [1.67, -3.41, -1.66], "O94": [1.97, 3.07, -2.02], "O186": [0.13, -4.29, -0.63], "O212": [0.05, -3.2, -3.07], "Hf171": [3.13, 4.58, -1.86], "O82": [2.79, -3.56, -4.23], "O227": [-5.11, -5.25, -2.34]}}, "run_times": ["r²SCAN relaxation in our DFT code (263 atoms): 108 s on 16 vCPUs (AMD EPYC).", "r²SCAN single point with a search for lower states in our DFT code, 4 runs (263 to 265 atoms): 173 to 263 s each on 32 vCPUs (AMD EPYC).", "sketches of the reaction's routes from a model of springs: 4 s on 2 vCPUs (AMD EPYC).", "searches for saddles and their ends with a learned potential, and not DFT (265 atoms): 33 s on one shared H100.", "r²SCAN single point in our DFT code, 2 runs (265 atoms): 71 to 81 s each on 16 vCPUs (AMD EPYC).", "r²SCAN relaxation of a reaction's end in our DFT code, 4 runs (265 atoms): 171 to 412 s each on 16 vCPUs (AMD EPYC, Intel Xeon).", "search of the reaction's routes with the learned potential PET-MAD (265 atoms): 892 s on 16 vCPUs (AMD EPYC).", "r²SCAN elastic band in our DFT code (265 atoms): 967 s on 32 vCPUs (AMD EPYC).", "HSE06 relaxation in our DFT code (263 atoms): 42 s on one H200.", "HSE06 single point with a search for lower states in our DFT code (263 atoms): 1,211 s on 32 vCPUs (AMD EPYC).", "HSE06 relaxation of a reaction's end in our DFT code, 2 runs (265 atoms): 20 to 24 s each on one H200.", "HSE06 elastic band in our DFT code (265 atoms): 127 s on one H200.", "HSE06 single point with a search for lower states in our DFT code, 3 runs (265 atoms): 61 to 71 s each on one H200.", "HISS single point with a search for lower states in our DFT code, 3 runs (265 atoms): 81 to 110 s each on one H200.", "HISS single point with a search for lower states in our DFT code (263 atoms): 1,617 s on 32 vCPUs (AMD EPYC).", "RPBE single point with a search for lower states in our DFT code, 4 runs (263 to 265 atoms): 109 to 125 s each on 32 vCPUs (AMD EPYC).", "r²SCAN+rVV10 single point with a search for lower states in our DFT code, 4 runs (263 to 265 atoms): 129 to 265 s each on 32 vCPUs (AMD EPYC, Intel Xeon).", "r²SCAN displacements of hydrogen in our DFT code, 3 runs (265 atoms): 514 to 944 s each on 16 vCPUs (AMD EPYC, Intel Xeon)."]}